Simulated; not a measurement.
{"formula": "Mg2Nb2O7", "space_group": "P-1", "property": "relaxed structure and formation energy", "method": {"name": "r²SCAN", "program": "dft", "known_error": "On oxides and halides in our tests, it missed measured formation enthalpies by 0.07 eV per atom and volumes by 1% on average. Its competing phases and elements may have used any of our builds. Put on one zero, their energies agreed within 0.13 meV per atom in nine of ten, but about one magnetic run in fifty ended in another state."}, "notes": ["A learned potential took the relaxation's first steps, and DFT finished it. No distortion of lower symmetry was looked for, except any that an order of spins or orbitals brings, so the crystal may be unstable against one.", "The hull is built from a list of measured and predicted phases of these elements, in the same method. Most of those were relaxed by a learned potential and then loosely by DFT, which in a few left the potential's cell as it was.", "In our tests the cohesive energies of 22 transition metals missed by 0.4 eV per atom on average, and a compound carries its elements' errors in proportion.", "A label such as Mg1 counts that element's sites, in the structure's order.", "The formation energy is relative to hcp Mg, bcc Nb and O₂ molecules.", "Our list of phases has no other structure of this formula, so none was compared.", "In a wide-gap oxide of Ti, V, Nb, Ta, Mo or W, the gap in r²SCAN is typically 0 to 15% below the measured edge of absorption, by our tests."], "caution": "Some of these results are doubtful; see the notes after them.", "values": {"formation_energy_eV_per_atom": -2.951, "energy_above_hull_meV_per_atom": 45, "cohesive_energy_eV_per_atom": 6.24, "band_gap_eV": 3.92, "gap_is_direct": false, "least_direct_gap_eV": 3.93, "density_g_per_cm3": 4.12, "volume_Å3_per_atom": 12.7, "magnetic_order": "none", "dimensions_of_bonding": 3, "is_polar": false, "nearest_neighbours_Å": {"Nb–O": 1.83, "Mg–O": 1.97}, "neighbours": {"Mg1": "6 O at 2.02 to 2.29 Å", "Mg2": "5 O at 1.97 to 2.15 Å", "Nb1": "6 O (5 at 1.83 to 2.14 and 1 at 2.41 Å) [NbO₆ octahedron, uneven bonds, angles 73 to 105°]", "Nb2": "5 O (4 at 1.83 to 1.94 and 1 at 2.30 Å) [1 more O at 3.06 Å]", "O1, O2 and O3": "1 Nb at 1.83 to 1.89 Å and 2 Mg at 1.97 to 2.16 Å", "O4": "2 Nb at 1.94 and 2.30 Å and 2 Mg at 2.01 and 2.15 Å", "O5": "2 Nb at 1.99 and 2.14 Å and 2 Mg at 2.10 and 2.29 Å", "O6": "2 Nb at 1.83 and 2.41 Å and 1 Mg at 2.04 Å", "O7": "2 Nb at 1.89 and 1.94 Å (150° apart)"}, "shortest_distances_of_other_pairs_Å": {"Mg–Mg": 3.02, "Mg–Nb": 3.15, "Nb–Nb": 3.18}, "lowest_mixture_of_other_formulas": [{"formula": "MgNb2O6", "space_group": "Pbcn", "share_of_atoms": 0.545, "formation_energy_eV_per_atom": -2.993, "structure_is_from": "the Materials Project"}, {"formula": "Mg4Nb2O9", "space_group": "P-3c1", "share_of_atoms": 0.455, "formation_energy_eV_per_atom": -3.001, "structure_is_from": "the Materials Project"}], "energy_above_that_mixture_meV_per_atom": 45}, "structure": {"cell": {"a": 5.276, "b": 5.391, "c": 10.373, "alpha": 103.7, "beta": 95.19, "gamma": 100.25}, "sites": [["Mg", "2i", 0.0057, 0.2912, 0.0861], ["Mg", "2i", 0.0092, 0.2887, 0.5722], ["Nb", "2i", 0.3737, 0.3167, 0.8563], ["Nb", "2i", 0.4283, 0.2435, 0.3625], ["O", "2i", 0.1462, 0.4675, 0.7615], ["O", "2i", 0.1606, 0.0787, 0.9183], ["O", "2i", 0.1466, 0.0655, 0.4165], ["O", "2i", 0.2765, 0.5653, 0.5042], ["O", "2i", 0.291, 0.5966, 0.0227], ["O", "2i", 0.3356, 0.3664, 0.2194], ["O", "2i", 0.4418, 0.0598, 0.7056]], "relaxed_in": "r²SCAN", "before_relaxation": {"source": "a guess, made by putting other elements into another crystal's structure, and relaxing or resizing it with learned potentials", "space_group": "P-1", "cell": {"a": 5.173, "b": 5.362, "c": 10.643, "alpha": 99.77, "beta": 100.71, "gamma": 99.12}, "sites": [["Mg", "2i", 0.0299, 0.2893, 0.0885], ["Mg", "2i", 0.0582, 0.2822, 0.5768], ["Nb", "2i", 0.3463, 0.3307, 0.8615], ["Nb", "2i", 0.4658, 0.165, 0.3523], ["O", "2i", 0.0825, 0.4677, 0.7677], ["O", "2i", 0.1619, 0.0713, 0.9181], ["O", "2i", 0.176, 0.0655, 0.4231], ["O", "2i", 0.2625, 0.604, 0.5288], ["O", "2i", 0.2849, 0.5836, 0.023], ["O", "2i", 0.3797, 0.3031, 0.2087], ["O", "2i", 0.4, 0.1416, 0.6966]]}}, "notes_on_the_results": {"notes": ["The crystal's relaxation moved far from the starting structure.", "Through its 6 O, Mg1 shares edges with 2 Mg and 3 Nb, and corners with 1 Mg (Mg–O–Mg 133°) and 3 Nb. Through its 5 O, Mg2 shares edges with 2 Mg and 1 Nb, and corners with 1 Mg (Mg–O–Mg 133°) and 5 Nb. Through its 6 O, Nb1 shares edges with 3 Mg and 1 Nb, and corners with 3 Mg and 2 Nb (Nb–O–Nb 123 to 150°). Through its 5 O, Nb2 shares edges with 1 Mg and 1 Nb, and corners with 5 Mg and 2 Nb (Nb–O–Nb 123 to 150°).", "No moments survive from a start with parallel spins.", "The band gap is indirect, from the zone-boundary point k = (0, 0.5, 0) to a point near k = (0.03, 0.38, −0.54). At their nearest, the two edges' k-points lie 0.29 Å⁻¹ apart. The least direct gap lies at the zone-boundary point k = (0, 0.5, 0). Here k is in the reciprocal axes of the conventional cell."]}, "run_times": {"relaxation_and_ground_state": ["The learned potential PET-MAD, first guess at the structure, which DFT may not use (22 atoms): 14 s on 4 vCPUs (Intel Xeon).", "r²SCAN single point, 2 runs (22 atoms): 8 s (36 k-points, spin-polarised) and 11 s (160 k-points) on 16 vCPUs (AMD EPYC).", "r²SCAN relaxation, 2 runs (22 atoms): 8 s (40 k-points, 2 steps) and 17 s (36 k-points, 11 steps) on 16 vCPUs (AMD EPYC).", "r²SCAN single point with band energies, 2 runs (22 atoms, 40 k-points): 7 s (bands at 23 k-points) and 13 s (bands at 100 k-points) on 16 vCPUs (AMD EPYC).", "Together these used 18 vCPU-minutes."]}}